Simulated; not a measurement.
{"formula": "CsOH", "space_group": "Cmc2_1", "property": "relaxed structure and ground state", "method": {"name": "r²SCANh", "program": "dft", "in_general": "The crystal is relaxed with density functional theory in a plane-wave PAW code, using r²SCANh, a hybrid of r²SCAN with a tenth of exact exchange, with spin. DFT starts from a learned potential's guess (PET-MAD or PET-OMat) where that lies near the starting structure, and from the starting structure too where the guess goes far. A few collinear magnetic orders are tried wherever a moment survives, and the relaxation keeps the starting symmetry unless such an order lowers it. All this is at 0 K, for perfectly ordered crystals, without zero-point energy, spin–orbit coupling, a Hubbard U or long-range dispersion forces. Here r²SCAN relaxes each crystal first and searches its magnetic orders. r²SCANh then relaxes it again on a coarser k-mesh, and its energy is corrected to the usual mesh by the change that r²SCAN shows between the two. That leaves an error of about 2 meV per atom in an insulator, and up to 20 in a metal. Where both functionals give a crystal no moments and a gap of over 0.15 eV, and r²SCAN shows that the coarser mesh displaces its structure, that is corrected in the same way.", "caveats": ["At room temperature it is in Cmcm, with each H in one of two places at random. This is an ordered model of it."]}, "structure": {"cell": {"a": 4.321, "b": 11.41, "c": 4.495}, "sites": [["Cs", "4a", 0, 0.1384, 0], ["O", "4a", 0, 0.4054, 0.0314], ["H", "4a", 0, 0.4647, 0.8777]], "relaxed_in": "r²SCANh", "starting_structure": "a calculated one from the Materials Project", "before_relaxation": {"space_group": "Cmc2_1", "cell": {"a": 4.322, "b": 11.383, "c": 4.504}, "sites": [["Cs", "4a", 0, 0.1384, 0], ["O", "4a", 0, 0.4083, 0.0287], ["H", "4a", 0, 0.467, 0.8709]]}}, "values": {"volume_Å3_per_atom": 18.47, "density_g_per_cm3": 4.49, "formation_energy_eV_per_atom": -1.402, "band_gap_eV": 5.37, "least_direct_gap_eV": 5.39, "magnetic_order": "none"}, "notes_on_the_results": {"notes": ["Relaxed CsOH: space group Cmc2_1, 6 atoms in the primitive cell, 18.47 Å³ per atom, 4.49 g/cm³", "Neighbours: Cs has 7 O at 3.05 to 3.43 Å. O has 1 H at 0.97 Å and 7 Cs at 3.05 to 3.43 Å. H has 1 O at 0.97 Å, and faces 1 O at 2.15 Å (O–H···O 179°). The shortest Cs–Cs distance is 3.88 Å.", "Formation energy: −1.402 eV per atom, from bcc Cs (space group Im-3m), O₂ molecules and H₂ molecules.", "Magnetism: no moments.", "r²SCAN had relaxed the crystal to 18.55 Å³ per atom.", "Band gap (r²SCANh): 5.37 eV, indirect, from a point near k = (0.5, 0.5, 0.48) to the zone-boundary point k = (0, 1, 0). The least direct gap is 5.39 eV, at Γ. On this structure r²SCAN's gap is 4.54 eV, from Γ to the zone-boundary point k = (0, 1, 0), and its least direct gap is 4.59 eV. Here k is in the reciprocal axes of the conventional cell."]}, "run_times": {"this_calculation": ["r²SCAN single point, 4 runs (6 atoms): from 6 s (36 k-points) to 11 s (420 k-points) on 4 vCPUs (Intel Xeon), summing to 36 s.", "r²SCAN relaxation (6 atoms, 96 k-points, 5 steps): 10 s on 4 vCPUs (Intel Xeon).", "r²SCANh relaxation (6 atoms, 36 k-points, 4 steps): 18 s on 16 vCPUs (Intel Xeon).", "r²SCAN single point with band energies, 2 runs (6 atoms, 96 k-points): 8 s (bands at 23 k-points) and 13 s (bands at 104 k-points) on 4 vCPUs (Intel Xeon).", "r²SCANh single point with band energies (6 atoms, 75 k-points, bands at 3 k-points): 6 s on 16 vCPUs (AMD EPYC).", "Together these used 11 vCPU-minutes."]}}